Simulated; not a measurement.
{"formula": "Mg2GaPN4", "space_group": "Pmn2_1", "property": "point defect", "of": {"defect": "Mg on Ga's site"}, "method": {"name": "HSE06 supercell at one k-point, with the atoms held where r²SCAN left them after a search in PBEsol, and corrected for its size", "program": "VASP 6.6.1, with our DFT code for the band gap and the permittivities, and pydefect 0.10.1 for the correction", "known_error": "This sort of defect wasn't checked systematically, but donors' levels deeper than 0.1 eV were 0.3 eV from measured ones on average, and anion vacancies' 0.5 eV; it binds localised holes less deeply than our study in r²SCAN, by up to 2 eV in the widest gaps."}, "notes": ["Charges from +1 to −1 were calculated, in a supercell of 64 atoms whose images lie 9.8 Å apart. There, at one mean-value k-point, away from Γ, VASP relaxed nine defect structures with PBEsol, and then, with r²SCAN, the best at each charge that the defect held. A relaxation stops, often at its first step in the second functional, once it is predicted to gain under 4 meV more in the first or 8 meV in the second, and that gain is counted. One that runs out of steps may have up to 50 meV left. The size correction (after Kumagai and Oba) uses a static permittivity of 7.3 to 9.7 by axis.", "Only the nearest neighbours are listed, so longer bonds may be left out.", "The remaining notes are on the crystal's structure and ground state.", "The gap in r²SCAN is typically 20 to 30% too narrow, by our tests."], "caution": "Some of these results are doubtful; see the notes after them.", "structure": {"cell": {"a": 6.144, "b": 5.633, "c": 5.075}, "sites": [["Mg", "4b", 0.2479, 0.171, 0], ["Ga", "2a", 0, 0.3542, 0.4933], ["P", "2a", 0, 0.6644, 0.9904], ["N", "2a", 0, 0.3924, 0.1112], ["N", "2a", 0, 0.6553, 0.667], ["N", "4b", 0.2226, 0.8126, 0.089]], "relaxed_in": "r²SCAN", "starting_structure": "a calculated one from the Alexandria database"}, "values": {"host_band_gap_eV": 4.05, "stable_charges": [0, -1], "further_charges_may_be_stable": true, "transition_levels": [{"charges": "0/-1", "above_valence_band_eV": 0.56, "below_conduction_band_eV": 3.49}]}, "ground_state": {"method": "r²SCAN", "program": "our DFT code", "energy_above_hull_meV_per_atom": 34, "magnetic_order": "none"}, "notes_on_the_results": {"notes": ["VASP then ran HSE06 on two of the defect's structures and on the perfect cell, with the atoms held. Those are the states that were stable in r²SCAN or might become so, and the hybrid hasn't tested any other charge. The valence-band top is the perfect cell's highest level, moved by r²SCAN's step from its k-point to the true top, and the gap of 4.0 eV is HSE06's by our DFT code.", "As the Fermi level rises through the gap, the defect's charge goes from 0 to −1. (0/−1) lies 0.56 eV above the valence-band top and 3.49 eV below the conduction-band bottom. No positive state was found to be stable in the gap (but no starting structure put a second hole into the first one's distortion).", "Counting from the valence-band top, the study from r²SCAN's energies, in the same gap, has (0/−1) at 0.86 eV. That study's energy at a charge of 0 isn't plain r²SCAN's, whose self-interaction tends to spread a carrier. The trapped hole's energy is taken from its orbital, as calculated in the same structure without that carrier.", "At a charge of −1, it has 4 N at 2.00 to 2.10 Å, where Ga had 4 N at 1.91 to 2.01 Å. At a charge of 0, with one unpaired electron and 48% of the atoms' spin on one N, it has 4 N at 2.05 to 2.09 Å, where Ga had 4 N at 1.91 to 2.01 Å.", "At a charge of 0 a carrier has a wide orbital, which in so small a cell gains up to 0.19 eV too much by exchange with itself, so it may be bound that much less. With self-interaction taken out, the study in r²SCAN traps a hole 0.86 eV from the valence-band top, at a charge of 0. Methods can differ by half an eV or more on such a carrier, even on one structure.", "HSE06 often makes so wide a gap too narrow, by a few tenths of an eV or, in the widest, by over 2 eV, so levels may lie further from one edge or both than is given, and one just inside the true gap may be missed."]}, "run_times": {"this_property": ["Our DFT code, r²SCAN single point (16 atoms, 54 k-points): 19 s on 4 vCPUs (Intel Xeon Platinum 8375C).", "Our DFT code, HSE06 single point with band energies (16 atoms, 36 k-points, bands at 1 k-point): 40 s on 16 vCPUs (AMD EPYC).", "Our DFT code, r²SCAN single point with band energies (16 atoms, 108 k-points, bands at 4 k-points): 10 s on 4 vCPUs (Intel Xeon 6975P-C).", "Our DFT code, r²SCAN DFPT Γ-point phonons, permittivity and Born charges with their ground state (16 atoms, 54 k-points, further k-points of its own for the field's response): 47 s on 16 vCPUs (AMD EPYC).", "pydefect, finite-size charge corrections, 16 runs: 2 to 3 s each on 4 vCPUs (AMD EPYC), summing to 40 s.", "Its runs, timed or not, include those on the perfect crystal, and the semilocal search for the defect's structures."]}}